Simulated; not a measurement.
{"formula": "LiSr4Mo3O12", "space_group": "Im-3m", "property": "Bader charges", "method": {"name": "r²SCAN+U (U = 2.7 eV on Mo), with Bader's analysis of the density", "program": "our DFT code", "known_error": "In our tests on over 100 crystals, our DFT code's and VASP's mean charges of an element differed by 0.01 e in the median, and by about 0.3 e at most, in perchlorates, where our DFT code's match a calculation with all the electrons."}, "notes": ["Sites are numbered by element in the order of the structure's list, and are given only where an element's atoms differ by 0.05 e or more.", "A Bader charge is not an oxidation state: in a salt it's usually smaller, and in an alloy it also counts how the atoms share the space.", "Our own script averages the atoms' charges, and gives any maximum of the density on a bond between two like atoms of a non-metal or metalloid to those atoms.", "The remaining notes are on the crystal's structure and ground state.", "The gap in r²SCAN+U may be too narrow, but a U on Mo or W can also open a gap in a crystal that is really a metal.", "r²SCAN+U can choose the wrong magnetic order, or give one to a crystal that really has none.", "A U can give moments to a compound with one d electron that really has none, as it does the metal SrVO₃, and VO₂, whose ions really pair."], "structure": {"cell": {"a": 7.969}, "sites": [["Li", "2a", 0, 0, 0], ["Sr", "8c", 0.25, 0.25, 0.25], ["Mo", "6b", 0, 0.5, 0.5], ["O", "12d", 0.25, 0, 0.5], ["O", "12e", 0.2651, 0, 0]], "relaxed_in": "r²SCAN+U (U = 2.7 eV on Mo)", "starting_structure": "a calculated one from the Alexandria database"}, "values": {"mean_charges_e": {"Li": 0.91, "Sr": 1.66, "Mo": 2.64, "O": -1.29}, "charges_of_unlike_sites_e": {"O1": -1.31, "O2": -1.26}, "mean_basin_volumes_Å3": {"Li": 3.0, "Sr": 16.3, "Mo": 8.9, "O": 13.2}}, "ground_state": {"method": "r²SCAN+U", "program": "our DFT code", "energy_above_hull_meV_per_atom": 11, "magnetic_order": "ferromagnetic"}, "run_times": {"this_property": ["Our DFT code, r²SCAN+U single point with Bader charges (20 atoms, 256 k-points, spin-polarised): 63 s on 4 vCPUs (Intel Xeon)."]}}